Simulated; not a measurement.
{"step": "CH3CNCH3* → CH3NCCH2* + H*", "face": "Ru(10-11)", "about": "Part of a network of reactions for the thermal atomic layer deposition of Ru on itself. The slab was cut from the crystal at rev-vdW-DF2's lattice (a = 2.711, c = 4.276 Å), and is 6.5 Å thick, with its lowest 50% of atoms held. In rev-vdW-DF2 its surface energy is 10% above that of the lowest face that was tried, (0001). In rev-vdW-DF2's tests of this slab with Cl, CO and an adatom, a finer k-mesh than the energies' moved an energy of adsorption by up to 0.02 eV (1.0%), a wider cell (where the site was the same) by 0.008 eV (0.4%), and more held layers by 0.09 eV (4.8%), where the percentages are of those energies' mean size.", "method": "Plane-wave PAW DFT in our DFT code. rev-vdW-DF2 made the structures and vibrations, from starts that learned potentials proposed, and r²SCAN+rVV10, optB88-vdW and RPBE are single points on those structures. optB88-vdW is close kin to rev-vdW-DF2, so their agreement shows little, and RPBE has no dispersion, so it binds large fragments too weakly. A star marks what is adsorbed. Each fragment is alone in its cell on a clean face, where a film that grows is crowded and rough. Energies are electronic, with no zero-point energy unless they say so. The slab is Ru56, with its lowest 28 atoms held, in a cell of 0.93 nm² by 22.5 Å, with a dipole correction. Its k-mesh is 2×2 shifted for structures and 3×3 for energies, which are extrapolated from a Gaussian smearing of 0.2 eV. Each energy had a search for lower electronic states. rev-vdW-DF2's also tested for a magnet, and the other methods have spin only where it found one. Wavenumbers are with the slab held still, so by the reduced mass the stretch of a bond to one of its atoms is too low, by up to about half where that atom is much the lighter. Reactants and products are each at their lowest found, and apart, from runs that aren't among those timed here. Atoms count as bonded within 1.22 times the sum of their covalent radii plus 0.1 Å, and hollows of different stacking aren't told apart.", "search": "The learned potential PET-MAD began 18 scans and 40 guesses with the bonds half made, and refined the lowest, which it also tried at 24 other places. Another learned potential climbed from 32 copies of the lowest tops. DFT tried 3 of the lowest paths, and a lower one may exist. Moves between sites and conformers are taken to be faster than the step. One calculator jumped between all these structures, which is the likely cause of any warning on its trajectory's energy.", "known_errors": ["Against 15 barriers of small molecules on Ru, Rh, Ir and NiAl, derived from measurements (three are those of functionals that match molecular beams, one of them RPBE), the mean absolute error was 0.41 eV (46% of the mean size) in rev-vdW-DF2, 0.50 (55%) in r²SCAN+rVV10, 0.35 (39%) in optB88-vdW and 0.16 (18%) in RPBE. On average rev-vdW-DF2 put the 7 from the gas 0.56 eV (77%) too low, the 5 splittings on the surface 0.29 eV (31%) too low and the 3 recombinations 0.28 eV (22%) too high. In rev-vdW-DF2, 29 differences between them of over 0.2 eV (0.87 on average) were 58% off, and 86% had the right sign. So rev-vdW-DF2 missed our pass mark (0.2 eV and 25%, with differences under 50% off and 85% right in sign). RPBE met it. Trends between faces are barely tested. No measured case had a halogen, a precursor or a large ligand, or was on Mo or a silicide.", "A random 162 steps were searched again on PET-MAD alone, about three times as hard and from another seed. In rev-vdW-DF2 its top was over 0.1 eV lower (about 14% of a typical barrier) in 24, and that much higher in 11. Only 10 of the lower ones were converged saddles that lead to the products, and those were at most 0.5 eV lower.", "As a test of the program alone, VASP made r²SCAN+rVV10 single points on the same structures for 1099 steps of smaller fragments without spin. Its barriers differed from our DFT code's by a mean 0.004 eV (0.6% of their mean size), and by at most 0.03."], "outcome": "The top is a saddle that was converged on DFT's forces, with a negative curvature along its mode. DFT relaxations from its two sides gave the structures before and after it. Those could stop at 0.05 eV/Å, so either may be a shelf and no true minimum.", "top_above_the_reactants_eV": {"rev-vdW-DF2": 0.42, "r²SCAN+rVV10": 0.39, "optB88-vdW": 0.51, "RPBE": 0.53, "range": "0.14 eV, 30% of their mean size (0.12 eV without RPBE)"}, "reaction_energy_eV": {"rev-vdW-DF2": -0.29, "r²SCAN+rVV10": -0.4, "optB88-vdW": -0.2, "RPBE": -0.13, "range": "0.27 eV, 106% of their mean size (0.20 eV without RPBE)", "signs": "agree"}, "rates": {"about": "By transition-state theory, at kT/h over the highest in free energy of the top and the two sides, with no tunnelling, diffusion or count of equivalent paths. Where two fragments meet, a constant is per site, and is to be multiplied by both coverages. The adsorbate's atoms vibrate harmonically on a rigid slab, with imaginary modes and those under 50 cm⁻¹ raised to that, which understates the entropy of what is loosely bound.", "°C": [200, 300, 400], "forward": {"rev-vdW-DF2_zero_point_change_to_the_top_eV": -0.14, "rev-vdW-DF2_prefactor_over_the_top_at_300_°C_per_s": "4.0e+12", "log10_rate_constant_per_s": {"rev-vdW-DF2": [9.5, 10.1, 10.5], "r²SCAN+rVV10": [9.9, 10.4, 10.8], "optB88-vdW": [8.6, 9.3, 9.9], "RPBE": [8.4, 9.2, 9.7], "range": [1.5, 1.2, 1.1], "range_without_RPBE": [1.3, 1.1, 0.9]}}, "backward": {"rev-vdW-DF2_zero_point_change_to_the_top_eV": -0.01, "rev-vdW-DF2_prefactor_over_the_top_at_300_°C_per_s": "1.1e+13", "log10_rate_constant_per_s": {"rev-vdW-DF2": [5.5, 6.8, 7.8], "r²SCAN+rVV10": [4.7, 6.2, 7.2], "optB88-vdW": [5.5, 6.9, 7.8], "RPBE": [6.1, 7.3, 8.2], "range": [1.4, 1.1, 1.0], "range_without_RPBE": [0.8, 0.7, 0.6]}}}, "in_rev-vdW-DF2": {"apart": {"CH3CNCH3*": "C to 2 Ru; N to 2 Ru", "CH3NCCH2*": "C to 1 Ru; C to 2 Ru; N to 2 Ru", "H*": "H to 3 Ru"}, "along_the_path": {"before": {"eV_against_the_top_on_the_structures_mesh": -0.43, "parting_C1–H3_Å": 1.1, "bonded": "C to 2 Ru; N to 2 Ru"}, "top": {"eV_against_the_top_on_the_structures_mesh": 0.0, "parting_C1–H3_Å": 1.58, "bonded": "C to 1 Ru; H to 1 Ru; C to 2 Ru; N to 2 Ru"}, "after": {"eV_against_the_top_on_the_structures_mesh": -0.54, "parting_C1–H3_Å": 2.57, "bonded": "C to 1 Ru; H to 3 Ru; C to 2 Ru; N to 2 Ru"}}, "at_the_top": {"bonds_to_the_slab_Å": {"C1–Ru(s)": [2.26], "H3–Ru(s)": [1.68], "C5–Ru(s)": [2.06, 2.13], "N6–Ru(s)": [2.08, 2.11]}, "own_bonds_Å": {"C1–C5": 1.45, "C5–N6": 1.42, "N6–C7": 1.47}, "bader_charge_e": -0.58, "bader_charges_e": {"C1": -0.09, "C5": 0.08, "N6": -1.01, "C7": 0.32}, "work_function_eV": {"clean": 5.2, "with_it": 4.29}, "d_band_centre_of_the_bonded_atoms_when_clean_eV": -1.38, "largest_move_of_a_slab_atom_Å": 0.15, "wavenumbers_cm-1": "848i 126 160 192 212 258 270 356 365 407 511 662 840 891 1024 1051 1073 1109 1124 1227 1380 1401 1420 1431 1796 2916 2977 2989 3032 3086", "structure_Å": "C1 0.00 0.00 2.27; H2 -0.57 0.52 3.05; H3 -1.30 -0.61 1.61; H4 0.42 -0.96 2.58; C5 0.78 0.81 1.36; N6 0.77 2.22 1.42; C7 0.92 2.87 2.73; H8 1.83 2.49 3.23; H9 0.04 2.66 3.37; H10 1.00 3.95 2.58; Ru(s) -0.75 -0.03 0.13; Ru(s) 1.90 0.06 -0.21; Ru(s) 1.90 2.74 -0.25; Ru(s) -0.77 2.78 0.09"}}, "run_times": ["a search for a fragment's poses with the learned potential PET-MAD (66 atoms): 387 s on 16 vCPUs (Intel Xeon).", "a search for a step's saddles with the learned potential PET-MAD (66 atoms): 711 s on 16 vCPUs (Intel Xeon).", "rev-vdW-DF2 search for a saddle and its ends in our DFT code, with the learned potential PET-MAD choosing the steps (66 atoms): 3,127 s on 16 vCPUs (Intel Xeon).", "rev-vdW-DF2 relaxation of a slab in our DFT code (56 atoms): 27 s on 16 vCPUs (AMD EPYC).", "rev-vdW-DF2 single point on a slab in our DFT code, with a search for lower electronic states, 3 runs (56 to 66 atoms): 19 to 305 s each on 16 vCPUs (AMD EPYC).", "r²SCAN+rVV10 single point on a slab in our DFT code, with a search for lower electronic states, 2 runs (56 to 66 atoms): 134 to 152 s each on 16 vCPUs (AMD EPYC, Intel Xeon).", "optB88-vdW single point on a slab in our DFT code, with a search for lower electronic states, 2 runs (56 to 66 atoms): 45 to 55 s each on 16 vCPUs (AMD EPYC).", "RPBE single point on a slab in our DFT code, with a search for lower electronic states, 2 runs (56 to 66 atoms): 60 to 65 s each on 16 vCPUs (Intel Xeon).", "searches for saddles and their ends with a learned potential, and not DFT (66 atoms): 10 s on one shared H100.", "rev-vdW-DF2 force constants of an adsorbate by finite differences in our DFT code, 2 runs (66 atoms): 741 to 907 s each on 16 vCPUs (Intel Xeon)."]}